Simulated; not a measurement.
{"material": "amorphous Ge₃₁Te₅₀Se₁₉", "nominal_atomic_percent": {"Ge": 31.0, "Se": 19.0, "Te": 50.0}, "how_its_cells_were_made": "A learned potential (a NEP) cooled 6 melts of about 100 atoms (starting temperature 1200 K) at 0.7 K/ps, under 0.3 GPa, and another, PET-MAD, annealed them. VASP, in r²SCAN+rVV10 without spin, then relaxed each glass's atoms and volume at 0 K. The melts were cooled under a load, which was chosen to bring six trial glasses near their measured densities. So fast a quench leaves more disorder than a real glass has, and the composition may really crystallise or unmix.", "cells": 6, "density": {"method": "The volume that VASP's r²SCAN+rVV10 gave after the learned potential's quench.", "known_error": "It was about 4% under the measured density in 32 chalcogenide glasses and films.", "g_per_cm3": 5.09}, "thermal_conductivity": {"method": "Calculated by the harmonic theory of Allen and Feldman, in r²SCAN+rVV10 without spin, by our plane-wave PAW DFT code. That relaxed each cell's atoms again at its volume, to 0.003 eV/Å, and found its force constants by perturbation theory, at 300 eV and Γ. They were interpolated to 4×4×4 wavevectors, with the long-ranged forces of the Born charges. Those forces are left out in cells 3 and 4, and the levels there are smeared by 0.05 eV. A mode's diffusivity sums its couplings to the others by the heat flux, and we gave that sum's delta function a Gaussian's standard deviation of 0.31 to 0.32 meV, which is four spacings of the lower half of the modes. The modes have Bose–Einstein statistics, and the structure is frozen at every temperature. Anharmonicity, the long free paths of sound waves, any electrons' heat and a film's interfaces are left out.", "known_error": "It usually reads low, and it failed its check on changes. For about 35 chalcogenide glasses and films at room temperature, it gave a median of about 0.75 of the measured value, and 0.6 to 1.15 for eight in ten. Most bulk selenides read about 0.7, as did Ge₂Sb₂Te₅, the best-measured film, while one laboratory's films and two Te-rich glasses mostly read high. It followed the changes among bulk Ge–Ga–Se glasses, but among like tellurides it did worse than assuming none. Other temperatures are unchecked, and many such glasses soften or crystallise below 600 K.", "numerical_tests": "In tests on about ten chalcogenide cells, another k-point moved the value at 300 K by up to 4%, and the recommended 500 eV by about 1% at most. Leaving out the Born charges' forces lowered it by 2 to 6%. VASP's force constants, with our own sum, gave 7% more in one cell. Twice the atoms moved GeSe₂'s by −1 ± 3%.", "cautions": ["Some of these results are doubtful; see the notes after them."], "at_300_k_w_per_m_k": 0.13, "its_standard_error_over_the_cells": 0.004, "by_cell_at_300_k_w_per_m_k": {"1": 0.141, "2": 0.124, "3": 0.122, "4": 0.138, "5": 0.12, "6": 0.137}, "thermal_diffusivity_at_300_k_mm2_per_s": 0.108, "by_temperature_w_per_m_k": {"100 K": 0.122, "150 K": 0.127, "200 K": 0.129, "250 K": 0.13, "300 K": 0.13, "400 K": 0.131, "500 K": 0.131, "600 K": 0.131}, "notes_on_the_results": {"cautions": ["In cell 4, some interpolated modes away from Γ are imaginary, and are left out.", "Cell 4: Its response to a field was very uneven, or off by over 10% by the program's estimate, so it was run again without the field."]}}, "minimum_thermal_conductivity": {"method": "Cahill and Pohl's formula, for comparison, with the speeds of sound from Voigt's averages of VASP's r²SCAN+rVV10 elastic constants. For those a learned potential proposed how the ions follow a strain.", "known_error": "It reads high. For about 35 chalcogenides, the value at 300 K was a median 1.3 times the measured one, and 1.1 to 2.1 for eight in ten. Such cells' Young's moduli average about 14% under the measured ones, so the speeds are probably a little low.", "longitudinal_and_transverse_speeds_km_per_s": [2.22, 1.22], "at_300_k_w_per_m_k": 0.25, "at_high_temperature_w_per_m_k": 0.25}, "thermodynamics": {"method": "Our harmonic sums over the same r²SCAN+rVV10 modes of our DFT code, at constant volume.", "known_error": "They weren't checked against measurements. They leave out anharmonicity, expansion, the glass transition and the configurational entropy.", "heat_capacity_j_per_g_k": {"100 K": 0.187, "150 K": 0.214, "200 K": 0.227, "250 K": 0.233, "300 K": 0.237, "400 K": 0.241, "500 K": 0.243, "600 K": 0.244}, "vibrational_entropy_at_300_k_j_per_k_and_mole_of_atoms": 45.3, "zero_point_energy_mev_per_atom": 22.4}, "vibrations": {"method": "Our sums over the same harmonic r²SCAN+rVV10 modes and Allen–Feldman diffusivities of our DFT code, with the cells pooled. A participation ratio is 1 where all atoms share a mode's energy equally.", "known_error": "They weren't checked against measurements. In four cells of various glasses, VASP's wavenumbers agreed within about 5 cm⁻¹ (root mean square). So small a cell describes the lowest band poorly, and overstates a localised mode's participation ratio.", "columns": ["per cent of the modes", "their mean diffusivity in mm²/s", "per cent of the conductivity at 300 K", "their mean participation ratio at Γ", "per cent of the infrared intensity at Γ, by the Born charges of cells 1, 2, 5 and 6"], "by_wavenumber_per_cm": {"0 to 20": [3.2, 0.439, 13.5, 0.36, 0.6], "20 to 40": [10.4, 0.263, 26.1, 0.42, 2.2], "40 to 60": [13.8, 0.181, 23.8, 0.43, 4.7], "60 to 80": [14.5, 0.137, 19.0, 0.45, 5.8], "80 to 100": [10.1, 0.088, 8.4, 0.37, 5.2], "100 to 120": [5.8, 0.047, 2.6, 0.23, 7.2], "120 to 140": [5.5, 0.028, 1.4, 0.16, 8.6], "140 to 160": [6.2, 0.026, 1.5, 0.15, 7.2], "160 to 180": [5.7, 0.016, 0.8, 0.1, 6.2], "180 to 200": [3.6, 0.01, 0.3, 0.08, 8.0], "200 to 220": [5.2, 0.013, 0.6, 0.08, 10.5], "220 to 240": [6.2, 0.018, 0.9, 0.1, 12.8], "240 to 260": [4.3, 0.016, 0.6, 0.1, 10.8], "260 to 280": [3.5, 0.009, 0.3, 0.07, 6.3], "280 to 300": [1.9, 0.005, 0.1, 0.05, 3.3], "300 to 320": [0.3, 0.002, 0.0, 0.04, 0.4]}}, "dielectric_response": {"method": "Perturbation theory in r²SCAN+rVV10 by our DFT code, on one shifted k-point, with the ions' part from the harmonic modes at Γ. One soft mode can dominate that part in a cell, so these are medians over cells 1, 2, 5 and 6.", "known_error": "These weren't checked against measurements, and defect levels in a quenched cell's gap can inflate them. In 99 chalcogenide cells the electronic constant was a median 6% above that of a method in VASP, and the static one 9%. In cells 1, 2, 5 and 6, the program warned that the k-points may be too few for this response.", "electronic_dielectric_constant": 12.6, "static_dielectric_constant": 22.3, "mean_born_charges_e": {"Ge": 2.24, "Se": -1.73, "Te": -0.7}}, "run_times": ["r²SCAN+rVV10 relaxation, perturbation theory with a field and Allen–Feldman sums in our DFT code, 5 runs (100 atoms): 2,677 to 3,304 s each on 16 vCPUs (AMD EPYC).", "r²SCAN+rVV10 relaxation, perturbation theory and Allen–Feldman sums in our DFT code, 2 runs (100 atoms): 2,664 to 2,701 s each on 16 vCPUs (AMD EPYC)."]}